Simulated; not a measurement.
{"formula": "Tl2InSbBr6", "space_group": "R3", "property": "electric field gradients and quadrupole couplings", "method": {"name": "r²SCAN+rVV10", "program": "dft", "known_error": "In our tests on 74 crystals, 83 quadrupole couplings of various elements lay typically 10% from the measured ones, and within 25% four times in five, though small ones can be far off."}, "notes": ["The gradients are for atoms at rest. Vzz is the tensor's principal value of largest size. A coupling is the size of eQVzz/h, for the isotope's tabulated quadrupole moment Q (Stone, IAEA, INDC(NDS)-0833, 2021). A site's number counts its element's sites in the structure's order.", "Spin–orbit coupling is left out, which can move the gradients at and beside Tl, In and Sb. In our tests it moved some heavy elements' by next to nothing, and Bi's in Bi₂Se₃ by over half.", "We haven't compared a gradient at Tl1 and Tl2 with measurement, so the known error doesn't cover it.", "The remaining notes are on the crystal's structure and ground state.", "Without spin–orbit coupling, the gap in r²SCAN+rVV10 of a halide of Tl or Pb is typically about 10% too narrow.", "With spin–orbit coupling a gap in r²SCAN+rVV10 is usually too narrow, so it needn't be nearer the real one than the gap without."], "caution": "The crystal's structure or ground state is in some doubt; see the notes after the results.", "values": {"sites": {"Tl1": {"Vzz_1e21_V_per_m2": 3.88, "asymmetry": 0.0}, "Tl2": {"Vzz_1e21_V_per_m2": 2.59, "asymmetry": 0.0}, "In": {"Vzz_1e21_V_per_m2": 0.64, "asymmetry": 0.0, "isotope": "115In", "quadrupole_coupling_size_MHz": 12.0, "highest_NQR_line_MHz": 1.99}, "Sb": {"Vzz_1e21_V_per_m2": -5.9, "asymmetry": 0.0, "isotope": "121Sb", "quadrupole_coupling_size_MHz": 77.5, "highest_NQR_line_MHz": 23.3}, "Br1": {"Vzz_1e21_V_per_m2": 18.1, "asymmetry": 0.24, "Vzz_axis": "at 14° to its shortest bond (to Sb)", "isotope": "79Br", "quadrupole_coupling_size_MHz": 135, "highest_NQR_line_MHz": 68.0}, "Br2": {"Vzz_1e21_V_per_m2": 30.4, "asymmetry": 0.12, "Vzz_axis": "towards a neighbouring Sb", "isotope": "79Br", "quadrupole_coupling_size_MHz": 227, "highest_NQR_line_MHz": 114}}}, "structure": {"cell": {"a": 8.378, "c": 16.872}, "sites": [["Tl", "3a", 0, 0, 0], ["Tl", "3a", 0, 0, 0.4676], ["In", "3a", 0, 0, 0.2454], ["Sb", "3a", 0, 0, 0.7245], ["Br", "9b", -0.01, 0.3923, 0.4716], ["Br", "9b", 0.0876, 0.685, 0.294]], "relaxed_in": "r²SCAN+rVV10", "starting_structure": "a calculated one from the Alexandria database"}, "ground_state": {"method": "r²SCAN+rVV10", "program": "dft", "energy_above_hull_meV_per_atom": 123, "magnetic_order": "none"}, "notes_on_the_results": {"notes": ["By Löwdin's projections, Br1's p orbital along the axis of Vzz holds 1.68 electrons, and the two across it 1.85 each on average; Br2's p orbital along the axis of Vzz holds 1.57 electrons, and the two across it 1.86 each on average. These counts move charge from anions to cations, so they compare only between sites with like neighbours, and to about 0.03 electron. In our tests such counts followed large changes of a gradient, but not always those of about 10%.", "The remaining notes are on the crystal's structure and ground state.", "The crystal's relaxation moved far from the starting structure."]}, "run_times": {"this_property": ["r²SCAN+rVV10 single point with electric field gradients (10 atoms, 5×5×5 k-mesh): 45 s on 4 vCPUs (Intel Xeon).", "r²SCAN+rVV10 single point (10 atoms, 5×5×5 k-mesh): 51 s on 4 vCPUs (Intel Xeon).", "Together these used 6.4 vCPU-minutes."]}}